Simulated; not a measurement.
{"subject": "Diffusion of one Sn adatom at a close-packed step of Ni(100)", "series": ["Adatoms at a close-packed step of Ni(100), in which the adatom changes", "Sn adatoms at a close-packed step of metals' fcc (100) faces, in which the substrate's metal changes"], "substrate": "The cell has Ni₈₀ and one adatom, in 10.05 × 11.51 Å at 84°, and is 23.3 Å high. It was cut from the fcc crystal (a = 3.554 Å in RPBE), with close-packed rows along x, and its lowest 40 atoms are held. The slab is the vicinal (9 1 1) face, whose straight steps have no kinks and lie only four or five rows apart. In RPBE the slab's moments of over 0.3 μB are all parallel. The clean slab was relaxed in each semilocal method, also from one random shake, which found nothing lower by over 0.02 eV. No other reconstruction was tried, whatever the real face does.", "method": {"RPBE": "Plane-wave PAW in the DFT code, with a cutoff of 420 eV (the middle of a smooth one), 3 × 3 k-points centred on Γ, Gaussian smearing of 0.15 eV extrapolated to zero, and a dipole correction. Spin is collinear, with a free moment. Each site and saddle is converged to 0.03 eV/Å on DFT's own forces, and each saddle's DFT curvature along its path is negative or nearly zero, unless a doubt says otherwise. Forces had an SCF tolerance of 1e-6 eV an atom, which is looser than the default. Each energy had the default, and the program's search for lower electronic states. In a magnetic slab that search keeps the order of the slab's moments.", "r²SCAN+rVV10": "Converged in the same way at its own lattice constant (-2.5%), with a cutoff of 510 eV. Its points began at RPBE's, and it had no search of its own for other sites or paths.", "search": "The learned potential PET-OMat-S v1.0.0, corrected to this case's 29 RPBE points, proposed the structures. From 18 unlike places it found 4 sites and traced 6 paths between sites, and 1 exchange with one surface atom, of which DFT followed the lowest if it came within about 0.6 eV of the hops. Every energy here is DFT's, but which sites a saddle joins, and the stability of each point in other directions, rest on that corrected potential.", "left_out": "The energies have no zero-point or thermal part, and no spin–orbit coupling. The cell is neutral, and the surface has no defects but those named."}, "known_errors": ["Against 5 measured barriers along steps, r²SCAN+rVV10's median error is 35% (0.27 eV), and against 10 measured Ehrlich–Schwoebel barriers it is 0.15 eV (120% of their mean size), with 0.68 eV the worst. PBEsol's are 39% and 136%, and RPBE's 30% and 98%. Always guessing the median measured value would err by 18% and 0.05 eV (44%), so both miss our marks. It was noticed afterwards that one measured descent probably counts from a trap at the step's brink. Counted so, r²SCAN+rVV10's median error falls to 0.10 eV (85%), which still misses. Real steps have kinks, at which descent can be easier. On flat faces, mostly of metals, r²SCAN+rVV10's barriers have a median error of 26% against 87 measurements, which misses our mark of 20%.", "Against 26 measured adsorption energies of metal atoms, nearly all on metals, r²SCAN+rVV10's median error is 26% (0.53 eV; always guessing the measured median gives 15%), and it binds too strongly in 21. That misses our mark of 10%.", "A harder search from other starts, begun on another potential, was made for 7 random cases of this sort (1 slower one had not ended, and may do worse). It changed none of 27 barriers by over 0.03 eV, and 1 more had a value in only one of the searches. Rearranged structures are only met by chance, and it met one over 0.1 eV below the usual search's lowest in none of those cases.", "In 4 random cases at steps, one more layer with a finer k-mesh and more vacuum changed barriers by a mean of 0.02 eV (4% of their mean size) and at most 0.05 eV, and adsorption energies by a mean of 0.01 eV (1% or less of their mean size) and at most 0.01 eV. It changed one case's Ehrlich–Schwoebel barriers by more, from +0.09 to -0.06 eV by a hop, and from -0.07 to -0.16 by exchange. Wider terraces weren't tried. "], "meanings": "An adsorption energy is from the clean slab and the free atom, and is negative where the atom binds. The terrace's hop runs along the step, between the first and second rows behind the edge's own. A barrier for descending counts from the lowest site at the brink, or from the terrace's if the brink has none. An Ehrlich–Schwoebel barrier is the descent's saddle less that of the terrace's hop. In an exchange the adatom takes the place of an atom of the edge, and pushes it out to the step's foot. Exchange on the terrace and along the foot isn't covered, though on some (100) faces it is the terrace's easier move.", "energies_eV": {"barrier for hopping on the terrace": {"RPBE": 0.451, "r²SCAN+rVV10": 0.536}, "barrier for hopping along the step's foot": {"RPBE": 0.272, "r²SCAN+rVV10": 0.385}, "barrier for descending by a hop": {"RPBE": 0.736, "r²SCAN+rVV10": 0.955}, "Ehrlich–Schwoebel barrier, by a hop": {"RPBE": 0.353, "r²SCAN+rVV10": 0.592}, "barrier for descending by exchange": {"RPBE": 0.838, "r²SCAN+rVV10": 0.944}, "Ehrlich–Schwoebel barrier, by exchange": {"RPBE": 0.456, "r²SCAN+rVV10": 0.581}, "energy at the step's foot, from the terrace": {"RPBE": -0.309, "r²SCAN+rVV10": -0.377}, "adsorption energy at the step's foot": {"RPBE": -4.32, "r²SCAN+rVV10": -5.251}}, "rates_per_second": {"about": "At 25, 100, 250 and 400 °C, for crossing one copy of that saddle from the site that its barrier counts from, by transition-state theory with no tunnelling or recrossing. Every method takes RPBE's prefactors, which treat the adatom alone, on a held slab, as a quantum harmonic oscillator. The prefactors haven't been checked against measurements, and an error of 0.1 eV in a barrier changes a rate 49-fold at 25 °C and 5.6-fold at 400 °C.", "hopping on the terrace": {"prefactor": "2.0e12, 2.0e12, 2.0e12, 2.0e12 (from vibrations of 2.2, 2.2 and 3.9 THz at the site, and 2.1 and 4.4 THz across the saddle)", "RPBE": "4.9e4, 1.7e6, 9.2e7, 8.6e8", "r²SCAN+rVV10": "1.8e3, 1.2e5, 1.4e7, 2.0e8"}, "hopping along the step's foot": {"prefactor": "2.0e12, 2.0e12, 2.0e12, 2.0e12 (from vibrations of 1.9, 3.0 and 3.5 THz at the site, and 2.6 and 3.8 THz across the saddle)", "RPBE": "5.1e7, 4.3e8, 4.8e9, 1.9e10", "r²SCAN+rVV10": "6.3e5, 1.3e7, 4.0e8, 2.7e9"}, "descending by a hop": {"prefactor": "2.0e12, 2.0e12, 2.0e12, 2.0e12 (from vibrations of 2.2, 2.2 and 3.9 THz at the site, and 2.1 and 4.4 THz across the saddle)", "RPBE": "7.1e-1, 2.3e2, 1.6e5, 6.1e6", "r²SCAN+rVV10": "1.4e-4, 2.5e-1, 1.2e3, 1.4e5"}, "descending by exchange": {"prefactor": "2.0e12, 2.0e12, 2.0e12, 2.0e12 (assumed to be that for hopping on the terrace, so these rates may be tenfold off or more)", "RPBE": "1.4e-2, 9.8e0, 1.7e4, 1.1e6", "r²SCAN+rVV10": "2.3e-4, 3.6e-1, 1.6e3, 1.8e5"}}, "sites_and_saddles_in_RPBE": {"terrace site": {"nearest_neighbours_A": "4 Ni at 2.62", "distance_beyond_the_edge's_row_A": -3.71, "height_over_the_edge's_row_A": 1.99, "most_displaced_atom_of_the_slab": "Ni, by 0.03 Å", "adatom's_Bader_charge_e": 0.36, "adatom's_Hirshfeld_moment_muB_along_the_top_layer's": -0.12, "change_in_the_work_function_eV": -0.13, "atoms_around_the_adatom_A": "Sn 0.00 0.00 0.00; Ni 1.27 1.53 -1.70; Ni -1.27 1.53 -1.70; Ni 1.27 -0.97 -2.08; Ni -1.27 -0.97 -2.08; Ni 0.00 0.55 -3.61"}, "saddle on the terrace": {"energy_over_the_terrace_site_eV": 0.451, "nearest_neighbours_A": "2 Ni at 2.49", "distance_beyond_the_edge's_row_A": -3.71, "height_over_the_edge's_row_A": 2.16, "most_displaced_atom_of_the_slab": "Ni, by 0.04 Å", "adatom's_Bader_charge_e": 0.41, "adatom's_Hirshfeld_moment_muB_along_the_top_layer's": -0.13, "change_in_the_work_function_eV": -0.21, "adatom's_rough_share_of_the_motion_along_the_path": 0.97, "atoms_around_the_adatom_A": "Sn 0.00 0.00 0.00; Ni 0.00 1.58 -1.93; Ni 0.00 -0.94 -2.31; Ni -2.49 -0.92 -2.24; Ni -2.49 1.54 -1.87; Ni 2.49 -0.92 -2.24; Ni 2.49 1.54 -1.87; Ni -1.26 0.58 -3.80; Ni 1.27 0.58 -3.80"}, "site at the brink": {"energy_over_the_terrace_site_eV": 0.069, "nearest_neighbours_A": "2 Ni at 2.61, 2 Ni at 2.64", "distance_beyond_the_edge's_row_A": -1.23, "height_over_the_edge's_row_A": 1.97, "most_displaced_atom_of_the_slab": "Ni, by 0.03 Å", "adatom's_Bader_charge_e": 0.34, "adatom's_Hirshfeld_moment_muB_along_the_top_layer's": -0.12, "change_in_the_work_function_eV": -0.1, "atoms_around_the_adatom_A": "Sn 0.00 0.00 0.00; Ni -1.27 -0.95 -2.07; Ni 1.27 -0.95 -2.07; Ni -1.26 1.53 -1.74; Ni 1.27 1.53 -1.74; Ni 0.00 0.57 -3.62"}, "saddle of the descent by a hop": {"energy_over_the_terrace_site_eV": 0.804, "nearest_neighbours_A": "2 Ni at 2.48", "distance_beyond_the_edge's_row_A": 0.76, "height_over_the_edge's_row_A": 1.99, "most_displaced_atom_of_the_slab": "Ni, by 0.03 Å", "adatom's_Bader_charge_e": 0.41, "adatom's_Hirshfeld_moment_muB_along_the_top_layer's": -0.14, "change_in_the_work_function_eV": -0.26, "adatom's_rough_share_of_the_motion_along_the_path": 0.99, "atoms_around_the_adatom_A": "Sn 0.00 0.00 0.00; Ni 1.27 -0.44 -2.08; Ni -1.27 -0.44 -2.08; Ni 0.00 1.15 -3.46; Ni -1.26 -2.89 -2.42; Ni 1.26 -2.89 -2.42; Ni 0.00 -1.39 -3.94"}, "saddle of the descent by exchange": {"energy_over_the_terrace_site_eV": 0.907, "nearest_neighbours_A": "1 Ni at 2.47, 1 Ni at 2.51, 1 Ni at 2.61, 1 Ni at 2.84", "distance_beyond_the_edge's_row_A": -0.81, "height_over_the_edge's_row_A": 1.54, "most_displaced_atom_of_the_slab": "Ni, by 1.27 Å, with its neighbours 1 Ni at 2.33, 1 Ni at 2.34, 1 Sn at 2.51, 1 Ni at 2.66, 1 Ni at 2.75 Å", "adatom's_Bader_charge_e": 0.32, "adatom's_Hirshfeld_moment_muB_along_the_top_layer's": -0.07, "change_in_the_work_function_eV": -0.12, "adatom's_rough_share_of_the_motion_along_the_path": 0.44, "atoms_around_the_adatom_A": "Sn 0.00 0.00 0.00; Ni -0.69 -1.61 -1.75; Ni -0.60 2.24 -0.97; Ni 1.90 1.16 -1.37; Ni 1.85 -1.36 -1.68; Ni 0.61 0.11 -3.19; Ni -2.97 1.11 -1.36; Ni -1.85 0.09 -3.22; Ni -3.14 -1.39 -1.73; Ni 0.68 2.62 -2.89"}, "site at the step's foot": {"energy_over_the_terrace_site_eV": -0.309, "nearest_neighbours_A": "1 Ni at 2.63, 1 Ni at 2.65, 1 Ni at 2.66, 1 Ni at 2.67, 1 Ni at 2.68", "distance_beyond_the_edge's_row_A": 2.61, "height_over_the_edge's_row_A": 0.32, "most_displaced_atom_of_the_slab": "Ni, by 0.04 Å", "adatom's_Bader_charge_e": 0.37, "adatom's_Hirshfeld_moment_muB_along_the_top_layer's": -0.08, "change_in_the_work_function_eV": -0.08, "atoms_around_the_adatom_A": "Sn 0.00 0.00 0.00; Ni -0.01 -2.54 -0.69; Ni 1.25 1.52 -1.78; Ni -1.28 1.52 -1.78; Ni 1.27 -0.97 -2.14; Ni -1.30 -0.97 -2.14; Ni 2.51 -2.52 -0.71; Ni -2.53 -2.52 -0.71; Ni -0.02 0.53 -3.71"}, "saddle along the step's foot": {"energy_over_the_terrace_site_eV": -0.038, "nearest_neighbours_A": "1 Ni at 2.54, 1 Ni at 2.60, 1 Ni at 2.73, 1 Ni at 2.74", "distance_beyond_the_edge's_row_A": 2.42, "height_over_the_edge's_row_A": 0.53, "most_displaced_atom_of_the_slab": "Ni, by 0.14 Å", "adatom's_Bader_charge_e": 0.38, "adatom's_Hirshfeld_moment_muB_along_the_top_layer's": -0.08, "change_in_the_work_function_eV": -0.08, "adatom's_rough_share_of_the_motion_along_the_path": 0.96, "atoms_around_the_adatom_A": "Sn 0.00 0.00 0.00; Ni 0.00 -0.77 -2.42; Ni 0.00 1.72 -1.95; Ni 1.25 -2.27 -0.87; Ni -1.25 -2.27 -0.87; Ni 2.52 -0.72 -2.29; Ni -2.52 -0.72 -2.29; Ni 2.50 1.74 -1.98; Ni -2.51 1.74 -1.98; Ni 1.26 0.76 -3.89; Ni -1.26 0.76 -3.89"}}, "clean_surface": {"work_function_eV": {"RPBE": 4.63, "r²SCAN+rVV10": 4.88}, "largest_Hirshfeld_moment_of_an_atom_muB": {"RPBE": 0.78, "r²SCAN+rVV10": 0.92}}, "free_atom": {"moment_muB": {"RPBE": 2.0, "r²SCAN+rVV10": 2.0}}, "run_times": ["r²SCAN+rVV10 relaxation of a bulk metal in the DFT code (1 atoms): 9 s on 8 vCPUs (AMD EPYC).", "r²SCAN+rVV10 relaxation of a clean slab (80 atoms): 1,338 s on 16 vCPUs (Intel Xeon).", "RPBE relaxation of a bulk metal in the DFT code (1 atoms): 8 s on 8 vCPUs (AMD EPYC).", "RPBE relaxation of a clean slab, 2 runs (80 atoms): 109 to 387 s each on 16 vCPUs (Intel Xeon 6975P-C).", "search for sites and paths on the learned potential PET-OMat-S v1.0.0 (81 atoms): 171 s on 8 vCPUs (AMD EPYC).", "RPBE single points that steer the search in the DFT code, 5 runs (81 atoms): 15 to 20 s each on one H100.", "search for sites and paths on the learned potential PET-OMat-S v1.0.0, corrected to the DFT points so far, 2 runs (81 atoms): 207 to 232 s each on 8 vCPUs (AMD EPYC, Intel Xeon).", "RPBE points that settle a minimum, and its search for lower states, in the DFT code, 3 runs (81 atoms): 26 to 33 s each on one H100.", "RPBE points that settle a saddle, and its search for lower states, in the DFT code, 4 runs (81 atoms): 31 to 56 s each on one H100.", "RPBE single point of a clean slab, with the search for lower states, in the DFT code (80 atoms): 491 s on 16 vCPUs (AMD EPYC 9755).", "RPBE states of a free atom in the DFT code (1 atoms): 39 s on 8 vCPUs (AMD EPYC).", "RPBE single points for the adatom's vibrations in the DFT code, 6 runs (81 atoms): 29 to 34 s each on one H100.", "r²SCAN+rVV10 single point of a clean slab, with the search for lower states, in the DFT code (80 atoms): 1,713 s on 16 vCPUs (Intel Xeon).", "r²SCAN+rVV10 states of a free atom in the DFT code (1 atoms): 259 s on 8 vCPUs (AMD EPYC).", "r²SCAN+rVV10 points that settle a minimum, and its search for lower states, in the DFT code, 3 runs (81 atoms): 42 to 49 s each on one H100.", "r²SCAN+rVV10 points that settle a saddle, and its search for lower states, in the DFT code, 4 runs (81 atoms): 55 to 91 s each on one H100."]}